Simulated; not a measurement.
{"formula": "LaAlO3", "space_group": "R-3c", "property": "point defect", "of": {"defect": "La on Al's site"}, "method": {"name": "HSE06 supercell at one k-point, with the atoms relaxed from where r²SCAN left them after a search in PBEsol, and corrected for its size", "program": "VASP 6.6.1, with our DFT code for the band gap and the permittivities, and pydefect 0.10.1 for the correction", "known_error": "This sort of defect wasn't checked systematically, but donors' levels deeper than 0.1 eV were 0.3 eV from measured ones on average, and anion vacancies' 0.5 eV; it binds localised holes less deeply than our study in r²SCAN, by up to 2 eV in the widest gaps; those tests had no relaxation in the hybrid."}, "notes": ["Charges from +2 to −2 were calculated, in a supercell of 80 atoms whose images lie 10.7 Å apart. There, at one mean-value k-point, away from Γ, VASP relaxed 21 defect structures with PBEsol, and then, with r²SCAN, the best at each charge that the defect held. A relaxation stops, often at its first step in the second functional, once it is predicted to gain under 4 meV more in the first or 8 meV in the second, and that gain is counted. One that runs out of steps may have up to 50 meV left. The size correction (after Kumagai and Oba) uses a static permittivity of 26 to 29 by axis.", "Where La has a partly filled d or f shell, its levels are less sure, since its starting structures and spins come from semilocal functionals, and a hybrid too can misplace such a shell. Much of the conduction-band bottom lies on La, whose 4f levels r²SCAN misplaces, so the defect's levels are less sure than usual.", "An electron that might trap itself beside it wasn't sought. This La has no valence electron left to give once the defect's charge is 0, so at +2 the further holes are on the host's atoms. Only the nearest neighbours are listed, so longer bonds may be left out.", "The remaining notes are on the crystal's structure and ground state.", "The gap in r²SCAN is typically 20 to 30% too narrow, by our tests."], "caution": "Some of these results are doubtful; see the notes after them.", "structure": {"cell": {"a": 5.368, "c": 13.11}, "sites": [["La", "6a", 0, 0, 0.25], ["Al", "6b", 0, 0, 0], ["O", "18e", 0.4704, 0, 0.25]], "relaxed_in": "r²SCAN", "starting_structure": "a measured one from the Crystallography Open Database"}, "values": {"host_band_gap_eV": 5.43, "stable_charges": [2, 0], "transition_levels": [{"charges": "+2/0", "above_valence_band_eV": 1.06, "below_conduction_band_eV": 4.37}]}, "ground_state": {"method": "r²SCAN", "program": "our DFT code", "energy_above_hull_meV_per_atom": 0, "magnetic_order": "none"}, "notes_on_the_results": {"notes": ["VASP then relaxed the perfect cell and four of the defect's structures in HSE06, on the same lattice. The perfect cell's atoms moved by up to 0.03 Å, which gained 0.05 eV, and the defect's structures were given the same moves beforehand. The valence-band top is the perfect cell's highest level, moved by r²SCAN's step from its k-point to the true top. The gap of 5.43 eV is HSE06's by our DFT code on r²SCAN's structure, plus the 0.12 eV by which relaxing widened it at the cell's k-point.", "With r²SCAN, VASP also ran the states that are stable or nearly so in a larger supercell, of 200 atoms whose images lie 14.2 Å apart, but not every run there finished and came to rest. So they all keep the first cell's energies.", "As the Fermi level rises through the gap, the defect's charge goes from +2 to 0. (+2/0) lies 1.06 eV above the valence-band top and 4.37 eV below the conduction-band bottom. It takes more than one electron at once (negative U), and there the charge +1 lies 0.19 eV higher. No negative state was found to be stable in the gap.", "Counting from the valence-band top, the study from r²SCAN's energies, in HSE06's gap of 5.31 eV on r²SCAN's structure, has (+2/+1) unsettled at 0.93 eV; (+1/0) at 1.22 eV. That study's energy at a charge of +1 isn't plain r²SCAN's, whose self-interaction tends to spread a carrier. The trapped hole's energy is taken from its orbital, as calculated in the same structure without that carrier.", "At a charge of 0, it has 6 O at 2.20 Å, where Al had 6 O at 1.91 Å. At a charge of +2, it has 6 O at 2.18 to 2.41 Å, where Al had 6 O at 1.91 Å, and lies 0.5 Å off the site, and one O atom has moved 1.2 Å away from the defect's site, and two O have formed a bond of 1.45 Å.", "The defect's own relaxation in HSE06 gained 0.08 eV at +2, 0.05 eV at +1 and 0.06 eV at 0. With self-interaction taken out, the study in r²SCAN traps a hole 1.22 eV from the valence-band top, at a charge of +1. Methods can differ by half an eV or more on such a carrier, even on one structure.", "The following capture's numbers are only for information, and aren't settled, since one of its two states isn't counted as stable. At a charge of +2 the defect can capture an electron from the conduction-band bottom, which frees 4.18 eV. The atoms then move, by 11.7 amu^½ Å in mass-weighted distance, and give 4.04 eV to phonons, so the emission peaks at 0.14 eV. Of that relaxation, 0.37 eV is the correction for the cell's size, mostly for the ions' polarisation beyond it. The motion and its forces are only those within the cell. By the forces that set off that motion, the phonons' mean energy is 85 meV, and so the Huang–Rhys factor is 47. That makes the band 1.38 eV wide at half its height in the cold, and 1.43 eV at 300 K. The two states' parabolas cross 0.00 eV up, which is the classical barrier to capture without light. Any error in HSE06's gap passes into these energies. This capture is at the level (+2/+1), 1.25 eV above the valence-band top and 4.18 eV below the conduction-band bottom. That isn't among the levels above, since the state at a charge of +1 misses being stable by 0.19 eV where it comes nearest. In that state, with one unpaired electron and 83% of the atoms' spin on two O, it has 6 O at 2.17 to 2.28 Å, where Al had 6 O at 1.91 Å, and lies 0.3 Å off the site, and one O atom has moved 0.8 Å away from the defect's site.", "In the study in r²SCAN, but for the move of the valence-band top to HSE06's, the last hole at a charge of +2 is bound hardly more deeply, if at all, than one that traps itself in the perfect crystal, which gains 0.33 eV with its self-interaction avoided. So it may belong or pass to the host, and that charge may not be stable. HSE06 often makes so wide a gap too narrow, by a few tenths of an eV or, in the widest, by over 2 eV, so levels may lie further from one edge or both than is given, and one just inside the true gap may be missed."]}, "run_times": {"this_property": ["Our DFT code, r²SCAN single point (10 atoms, 108 k-points): 4 s on 4 vCPUs (AMD EPYC).", "Our DFT code, HSE06 single point with band energies (10 atoms, 4×4×4 k-mesh, bands at 1 k-point): 13 s on 16 vCPUs (AMD EPYC).", "Our DFT code, r²SCAN single point with band energies (10 atoms, 6×6×6 k-mesh, bands at 4 k-points): 5 s on 4 vCPUs (AMD EPYC).", "Our DFT code, r²SCAN DFPT Γ-point phonons, permittivity and Born charges with their ground state (10 atoms, 108 k-points, further k-points of its own for the field's response): 20 s on 16 vCPUs (Intel Xeon).", "pydefect, finite-size charge corrections, 31 runs: 2 to 5 s each on 4 vCPUs, summing to 87 s.", "Its runs, timed or not, include those on the perfect crystal, and the semilocal search for the defect's structures."]}}